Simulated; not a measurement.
{"formula": "NbV4Fe5", "space_group": "P4/mmm", "property": "Bader charges", "method": {"name": "r²SCAN, with Bader's analysis of the density", "program": "our DFT code", "known_error": "In our tests on over 100 crystals, our DFT code's and VASP's mean charges of an element differed by 0.01 e in the median, and by about 0.3 e at most, in perchlorates, where our DFT code's match a calculation with all the electrons."}, "notes": ["A Bader charge is not an oxidation state: in a salt it's usually smaller, and in an alloy it also counts how the atoms share the space.", "Our own script averages the atoms' charges, and gives any maximum of the density on a bond between two like atoms of a non-metal or metalloid to those atoms.", "Electrons between the atoms, as in an electride, count as an atom's unless the density has a maximum there.", "The remaining notes are on the crystal's structure and ground state.", "r²SCAN puts the magnetic metals Cr, Fe and Co too low in energy beside many of their compounds, so one that has been made can seem unstable, most of all where that element is among its competing phases.", "r²SCAN can give a metal moments that are too large, or that the real one lacks, and can choose the wrong order."], "values": {"mean_charges_e": {"Nb": 0.68, "V": 0.8, "Fe": -0.78}, "mean_basin_volumes_Å3": {"Nb": 15.0, "V": 10.7, "Fe": 14.6}}, "structure": {"cell": {"a": 2.941, "c": 15.07}, "sites": [["Nb", "1a", 0, 0, 0], ["V", "2g", 0, 0, 0.2068], ["V", "2g", 0, 0, 0.4023], ["Fe", "1d", 0.5, 0.5, 0.5], ["Fe", "2h", 0.5, 0.5, 0.1154], ["Fe", "2h", 0.5, 0.5, 0.3056]], "relaxed_in": "r²SCAN", "starting_structure": "a calculated one from the Alexandria database"}, "ground_state": {"method": "r²SCAN", "program": "our DFT code", "energy_above_hull_meV_per_atom": 79, "magnetic_order": "ferrimagnetic"}, "run_times": {"this_property": ["Our DFT code, r²SCAN single point with Bader charges (10 atoms, 676 k-points, spin-polarised): 2.1 min on 4 vCPUs (Intel Xeon)."]}}